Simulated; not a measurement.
{"formula": "Mg2GeSiN4", "space_group": "Pmn2_1", "property": "vacancy", "of": {"defect": "Si vacancy", "ends_as": "another defect, in which one N atom has moved into the empty site", "charge": 0}, "method": {"name": "r²SCAN supercell, relaxed in a fixed cell", "program": "dft", "known_error": "In 25 pure metals the vacancy's energy was 0.3 eV from the measured one on average and up to 1.1 eV off, and five vacancies other than O's in compounds with a gap were 0.2 to 1.1 eV too low; no alloy or metallic compound was checked, and of magnetic compounds only two oxides, whose O vacancies were 0.3 and 0.9 eV too high."}, "notes": ["It is in a supercell of 128 atoms that repeats every 11.9 Å.", "In the compound the chemical potential of Si is at most its element's, and wherever it is lower, the vacancy costs less by as much.", "Only the neutral defect was calculated, though in a crystal with a gap a charged one may cost less.", "The remaining notes are on the crystal's structure and ground state.", "The gap in r²SCAN is typically 20 to 30% too narrow, by our tests."], "caution": "Some of these results are doubtful; see the notes after them.", "structure": {"cell": {"a": 6.137, "b": 5.701, "c": 5.083}, "sites": [["Mg", "4b", 0.2497, 0.1688, 0], ["Ge", "2a", 0, 0.3494, 0.4904], ["Si", "2a", 0, 0.657, 0.99], ["N", "2a", 0, 0.377, 0.1261], ["N", "2a", 0, 0.6393, 0.6487], ["N", "4b", 0.2395, 0.8121, 0.0858]], "relaxed_in": "r²SCAN", "starting_structure": "a calculated one from the Alexandria database"}, "values": {"formation_energy_with_its_atom_put_in_its_element_eV": 9.92, "element_as": "Si (space group Fd-3m)", "change_of_net_moment_muB": 0.0}, "ground_state": {"method": "r²SCAN", "program": "dft", "energy_above_hull_meV_per_atom": 55, "magnetic_order": "none"}, "notes_on_the_results": {"notes": ["With no atom moved, it would take 13.90 eV in a run without spin, and perhaps far less with spin.", "Relaxing moves the nearest atoms: 4 N by 0.10 to 1.59 Å inwards. One N atom has left its own site and ends in the empty one. The distances that shorten by 0.4 Å or more, to under 3.6 Å, are 3 N–N from 2.89 to 1.52 Å, 1 Mg–N from 4.23 to 2.98 Å, 2 Mg–N from 3.68 to 3.09 Å, 1 Mg–N from 4.76 to 3.09 Å, 1 Mg–N from 3.65 to 3.20 Å, 1 Ge–N from 4.66 to 2.90 Å and 4 more, which may include new bonds.", "The crystal's gap in r²SCAN is 3.07 eV, and the vacancy leaves 2.0 electrons in it, about 1.1 eV above the valence band. Further filled levels lie up to about 0.2 eV above the valence band.", "A learned potential (PET-OMat) gave DFT its first guess. It also pushed the atoms around this vacancy to look for other minima, and the lowest that it reached in that way led DFT to a higher form. Nine further starting structures for DFT had a new bond or two between the vacancy's anions, or one anion moved into the empty site. One of the second kind gave the lowest form. Also relaxed: the same site from a starting structure with an anion in the empty site, 0.09 eV higher (its largest move is N's 2.05 Å, its shortest new contact is N–N at 1.29 Å and its highest filled level lies about 0.5 eV above the valence band); the same site from a pushed guess, 0.25 eV higher (its largest move is N's 1.84 Å, its shortest new contact is N–N at 1.21 Å and its highest filled level lies about 0.5 eV above the valence band); the same site from a starting structure with an anion in the empty site, 0.32 eV higher (its largest move is N's 1.87 Å, its shortest new contact is N–N at 1.43 Å and its highest filled level lies about 0.8 eV above the valence band); the same site from the undistorted crystal, 1.33 eV higher; the same site from a starting structure with bonded anions, 1.33 eV higher; the same site from a starting structure with bonded anions, 2.00 eV higher; the same site from a starting structure with bonded anions, 2.71 eV higher; the same site from a starting structure with bonded anions, 3.80 eV higher; the same site from a starting structure with bonded anions, 3.91 eV higher."]}, "run_times": {"this_property": ["The learned potential PET-OMat, relaxations of a supercell with a vacancy (127 atoms, 1 defect position): 2.0 min on 16 vCPUs (AMD EPYC).", "r²SCAN relaxation in a fixed cell, 15 runs (4 k-points): from 36 s (128 atoms, 5 steps) to 2.6 min (127 atoms, 16 steps) on 16 vCPUs (Intel Xeon), summing to 24 min.", "r²SCAN single point, 28 runs (127 atoms): from 30 s to 2.0 min (both of those: 4 k-points, spin-polarised) on 16 vCPUs (Intel Xeon), summing to 32 min.", "r²SCAN single point, 2 runs (16 atoms): 8 s (32 k-points) and 15 s (128 k-points) on 4 vCPUs (Intel Xeon 6975P-C).", "Together these used 16 vCPU-hours.", "Its runs, timed or not, include those on the perfect crystal, but not any shared ones behind its element's energy."]}}